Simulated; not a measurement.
{"material": "amorphous Ta₀.₈Ga₀.₂O₂.₃ on 4H-SiC", "family": "amorphous insulators on GaN and silicon carbide", "design": {"channel": "4H-SiC", "host": "Ta", "guest": "Ga", "share": 0.2, "nitrogen": 0}, "what": "band alignment of amorphous Ta₀.₈Ga₀.₂O₂.₃ on 4H-SiC(0001)", "method": "The line-up is the mean of 10 stacks in r²SCAN, and the insulator's edges are the median of 6 vibrating cells in dielectric-dependent PBE0. All were quenched with the learned potential PET-MAD. The channel's edges are HSE06's, with spin–orbit coupling. The code is our DFT code, but for the channel's lattice and spin–orbit shift and the permittivity, which are VASP's. The interfaces are abrupt, with no interlayer. A stack has a gap if r²SCAN gives it over 0.3 eV at its one k-point. The others are averaged in, and the barriers are unsound if they are the majority. The optical permittivity is from r²SCAN in VASP.", "check_against_measurements": {"summary": "Barriers for holes were compared with 18 photoemission values from three groups, mostly of simple oxides on GaN. A change of insulator within one group's values was 0.63 eV off, against 1.03 eV for predicting no change, but among the metal oxides alone it was hardly better than predicting no change. Barriers for electrons failed the same check (1.6 eV off, no better than no change), and oxynitrides, the interface's own dipole and the other properties are unchecked.", "properties": {"barrier for holes": {"bar": "missed, with an error in a change of 0.63 eV, where 0.5 was allowed and predicting no change gives 1.03", "least_change_taken_as_resolved": "0.65 eV"}}, "failed": {"barrier for electrons": "an error in a change of 1.63 eV, against a bar of 0.50 and 1.60 for predicting no change"}}, "known_limit": "Against 12 measured cases on GaN and SiC, ten of this method's conduction edges were within about 0.8 eV, as often high as low. MgO's was about 3 eV too low, and that of an oxide of Al and Ti 1.5 eV too high. So a change in the barrier for electrons between insulators was no better than predicting none.", "caveats": ["By our own rule, a cell is partly crystallised if its cations' strongest Bragg peak is over half a perfect crystal's. Glassy ones have 0.15 to 0.4 of it, and some lie between.", "The hybrid's gaps of these glasses can miss those of real films by about 2 eV either way. Silica's is 9.9 eV against a measured 8.9 (Afanas'ev and Stesmans, 2000), and MgO's barriers on GaN are 2.3 eV for holes and 0.1 for electrons, against a measured 1.2 and 2.8 (Supardan and colleagues, 2019)."], "percent_of_stacks_with_a_gap": 100.0, "channel_gap_ev": 3.137, "values": {"electron_barrier_ev": 0.434, "hole_barrier_ev": 2.208, "insulator_gap_ev": 5.778, "density_g_cm3": 6.382, "optical_permittivity": 3.692}, "standard_errors_of_sampling": {"electron_barrier_ev": 0.089, "hole_barrier_ev": 0.094, "insulator_gap_ev": 0.113, "density_g_cm3": 0.104, "optical_permittivity": 0.048}, "partly_crystallised_but_counted_with_the_rest": {"stacks": "0 of 10", "cells_of_the_glass": "0 of 6"}, "definitions": "The barrier for holes is the channel's valence edge less the insulator's, and that for electrons is the insulator's conduction edge less the channel's. By our own rule, the glass's valence edge passes over one filled level for every 20 anions, which in oxides usually puts it 0.2 to 0.7 eV under the highest, and with nitrogen can put it further. Its conduction edge passes over up to as many empty levels that are spread over fewer than ten atoms.", "run_times": ["r²SCAN and HSE06 on the channel's crystal in our DFT code (8 atoms): 8 s on 16 vCPUs (Intel Xeon).", "melt, quench and vibrations of the glass with PET-MAD, 6 runs (99 atoms): 1,839 to 2,091 s each on 4 vCPUs (AMD EPYC).", "r²SCAN relaxation of the glass in our DFT code, 6 runs (99 atoms): 209 to 669 s each on 16 vCPUs (AMD EPYC, Intel Xeon).", "levels of the glass in our DFT code, once with HSE06 and twice with dielectric-dependent PBE0, 6 runs (99 atoms): 285 to 848 s each on 16 vCPUs (AMD EPYC).", "melt and quench of the insulator on the channel with PET-MAD, 10 runs (279 atoms): 1,300 to 1,886 s each on 16 vCPUs (AMD EPYC).", "r²SCAN relaxation of the stack in our DFT code, 10 runs (375 atoms): 225 to 409 s each on 16 vCPUs (AMD EPYC)."]}